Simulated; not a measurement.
{"formula": "PbBPO5", "space_group": "P3_121", "property": "infrared spectrum", "method": {"name": "r²SCAN, from the harmonic vibrations at Γ and the Born charges", "program": "dft", "known_error": "In our tests of r²SCAN on 200 measured infrared and Raman lines of 41 crystals, half of the frequencies were within 1.6% and nine in ten within 7%, soft ones worst, but no intensity was compared with a measurement."}, "notes": ["By symmetry, the optical modes are 10A1, seen in Raman spectra alone; 13A2, seen in infrared spectra alone; and 23E, seen in both Raman and infrared spectra.", "Only a few kinds of bond are examined in naming a mode's motion, so it may also stretch others.", "The lines are at their harmonic, transverse frequencies, and a negative one is imaginary. Stability away from Γ wasn't calculated. Intensities are areas, averaged over directions and for a mole of the formula as it's written. A relative one has the largest as 100, and is null where symmetry forbids the line. Brackets give the direction of the field that is absorbed. Only the main shares of the kinetic energy are given.", "The values leave out spin–orbit coupling.", "The remaining notes are on the crystal's structure and ground state.", "The gap in r²SCAN is typically 20 to 30% too narrow, by our tests.", "With spin–orbit coupling a gap in r²SCAN is usually too narrow, so it needn't be nearer the real one than the gap without."], "caution": "Some of these results are doubtful; see the notes after them.", "values": {"infrared_active_lines": 36, "strongest_line_cm-1": null, "as_calculated_for_the_unstable_structure": {"strongest_line_cm-1": 946, "its_intensity_km_per_mol": 1762, "total_intensity_km_per_mol": 7304, "highest_polar_longitudinal_frequency_cm-1": 1225, "lines": [{"frequency_cm-1": -33, "symmetry": "A2 (∥ c)", "relative_intensity": 2, "raman_active": false, "kinetic_energy": "O 82%"}, {"frequency_cm-1": 53, "symmetry": "E (⊥ c)", "relative_intensity": 0, "raman_active": true, "kinetic_energy": "Pb 98%"}, {"frequency_cm-1": 57, "symmetry": "A1", "relative_intensity": null, "raman_active": true, "kinetic_energy": "Pb 100%"}, {"frequency_cm-1": 60, "symmetry": "E (⊥ c)", "relative_intensity": 3, "raman_active": true, "kinetic_energy": "Pb 89%"}, {"frequency_cm-1": 72, "symmetry": "E (⊥ c)", "relative_intensity": 10, "raman_active": true, "kinetic_energy": "O 63%, Pb 24%"}, {"frequency_cm-1": 74, "symmetry": "A2 (∥ c)", "relative_intensity": 0, "raman_active": false, "kinetic_energy": "Pb 78%, O 18%"}, {"frequency_cm-1": 89, "symmetry": "A2 (∥ c)", "relative_intensity": 9, "raman_active": false, "kinetic_energy": "O 49%, Pb 31%"}, {"frequency_cm-1": 99, "symmetry": "E (⊥ c)", "relative_intensity": 8, "raman_active": true, "kinetic_energy": "O 65%, Pb 24%"}, {"frequency_cm-1": 112, "symmetry": "A2 (∥ c)", "relative_intensity": 1, "raman_active": false, "kinetic_energy": "O 70%, P 26%"}, {"frequency_cm-1": 133, "symmetry": "A2 (∥ c)", "relative_intensity": 0, "raman_active": false, "kinetic_energy": "O 81%"}, {"frequency_cm-1": 147, "symmetry": "E (⊥ c)", "relative_intensity": 0, "raman_active": true, "kinetic_energy": "O 86%"}, {"frequency_cm-1": 209, "symmetry": "E (⊥ c)", "relative_intensity": 0, "raman_active": true, "kinetic_energy": "O 80%, P 19%"}, {"frequency_cm-1": 212, "symmetry": "A1", "relative_intensity": null, "raman_active": true, "kinetic_energy": "O 100%"}, {"frequency_cm-1": 251, "symmetry": "E (⊥ c)", "relative_intensity": 0, "raman_active": true, "kinetic_energy": "O 79%, P 19%"}, {"frequency_cm-1": 263, "symmetry": "A1", "relative_intensity": null, "raman_active": true, "kinetic_energy": "O 80%, P 18%"}, {"frequency_cm-1": 263, "symmetry": "E (⊥ c)", "relative_intensity": 0, "raman_active": true, "kinetic_energy": "O 91%"}, {"frequency_cm-1": 338, "symmetry": "A2 (∥ c)", "relative_intensity": 2, "raman_active": false, "kinetic_energy": "O 88%"}, {"frequency_cm-1": 354, "symmetry": "A1", "relative_intensity": null, "raman_active": true, "kinetic_energy": "O 89%"}, {"frequency_cm-1": 368, "symmetry": "E (⊥ c)", "relative_intensity": 0, "raman_active": true, "kinetic_energy": "O 89%"}, {"frequency_cm-1": 389, "symmetry": "E (⊥ c)", "relative_intensity": 4, "raman_active": true, "kinetic_energy": "O 89%"}, {"frequency_cm-1": 408, "symmetry": "A1", "relative_intensity": null, "raman_active": true, "kinetic_energy": "O 94%"}, {"frequency_cm-1": 459, "symmetry": "E (⊥ c)", "relative_intensity": 3, "raman_active": true, "kinetic_energy": "O 88%"}, {"frequency_cm-1": 506, "symmetry": "A2 (∥ c)", "relative_intensity": 2, "raman_active": false, "kinetic_energy": "O 67%, P 23%"}, {"frequency_cm-1": 508, "symmetry": "E (⊥ c)", "relative_intensity": 10, "raman_active": true, "kinetic_energy": "O 77%, P 21%"}, {"frequency_cm-1": 522, "symmetry": "A1", "relative_intensity": null, "raman_active": true, "kinetic_energy": "O 60%, P 40%"}, {"frequency_cm-1": 534, "symmetry": "A2 (∥ c)", "relative_intensity": 18, "raman_active": false, "kinetic_energy": "O 65%, B 27%"}, {"frequency_cm-1": 537, "symmetry": "E (⊥ c)", "relative_intensity": 0, "raman_active": true, "kinetic_energy": "O 71%, P 19%"}, {"frequency_cm-1": 560, "symmetry": "E (⊥ c)", "relative_intensity": 0, "raman_active": true, "kinetic_energy": "O 57%, P 30%"}, {"frequency_cm-1": 604, "symmetry": "A2 (∥ c)", "relative_intensity": 1, "raman_active": false, "kinetic_energy": "O 70%, B 16%"}, {"frequency_cm-1": 647, "symmetry": "E (⊥ c)", "relative_intensity": 7, "raman_active": true, "kinetic_energy": "O 89%"}, {"frequency_cm-1": 669, "symmetry": "A1", "relative_intensity": null, "raman_active": true, "kinetic_energy": "O 99%"}, {"frequency_cm-1": 744, "symmetry": "E (⊥ c)", "relative_intensity": 17, "raman_active": true, "kinetic_energy": "O 57%, B 34%"}, {"frequency_cm-1": 822, "symmetry": "A2 (∥ c)", "relative_intensity": 4, "raman_active": false, "kinetic_energy": "B 56%, O 44%", "motion": "stretches B–O"}, {"frequency_cm-1": 863, "symmetry": "E (⊥ c)", "relative_intensity": 16, "raman_active": true, "kinetic_energy": "B 62%, O 35%", "motion": "stretches B–O"}, {"frequency_cm-1": 866, "symmetry": "A2 (∥ c)", "relative_intensity": 30, "raman_active": false, "kinetic_energy": "P 41%, O 40%, B 19%", "motion": "stretches P–O"}, {"frequency_cm-1": 896, "symmetry": "E (⊥ c)", "relative_intensity": 40, "raman_active": true, "kinetic_energy": "O 78%, P 20%", "motion": "stretches P–O"}, {"frequency_cm-1": 931, "symmetry": "A1", "relative_intensity": null, "raman_active": true, "kinetic_energy": "B 60%, O 39%", "motion": "stretches B–O"}, {"frequency_cm-1": 946, "symmetry": "E (⊥ c)", "relative_intensity": 100, "raman_active": true, "kinetic_energy": "O 58%, B 31%", "motion": "stretches B–O"}, {"frequency_cm-1": 988, "symmetry": "A2 (∥ c)", "relative_intensity": 42, "raman_active": false, "kinetic_energy": "B 52%, O 47%", "motion": "stretches B–O"}, {"frequency_cm-1": 1013, "symmetry": "E (⊥ c)", "relative_intensity": 17, "raman_active": true, "kinetic_energy": "O 46%, B 44%"}, {"frequency_cm-1": 1038, "symmetry": "A1", "relative_intensity": null, "raman_active": true, "kinetic_energy": "O 73%, B 26%", "motion": "stretches B–O and P–O"}, {"frequency_cm-1": 1073, "symmetry": "E (⊥ c)", "relative_intensity": 4, "raman_active": true, "kinetic_energy": "O 59%, B 23%, P 19%", "motion": "stretches P–O"}, {"frequency_cm-1": 1081, "symmetry": "A1", "relative_intensity": null, "raman_active": true, "kinetic_energy": "O 65%, P 35%", "motion": "stretches P–O"}, {"frequency_cm-1": 1145, "symmetry": "A2 (∥ c)", "relative_intensity": 43, "raman_active": false, "kinetic_energy": "O 54%, P 46%", "motion": "stretches P–O"}, {"frequency_cm-1": 1146, "symmetry": "E (⊥ c)", "relative_intensity": 12, "raman_active": true, "kinetic_energy": "O 54%, P 23%, B 23%", "motion": "stretches P–O and B–O"}, {"frequency_cm-1": 1171, "symmetry": "E (⊥ c)", "relative_intensity": 9, "raman_active": true, "kinetic_energy": "O 53%, P 29%, B 18%", "motion": "stretches P–O"}]}}, "structure": {"cell": {"a": 6.929, "c": 6.875}, "sites": [["Pb", "3a", 0.3897, 0, "1/3"], ["B", "3a", 0.902, 0, "1/3"], ["P", "3b", 0.4009, 0, "5/6"], ["O", "3b", 0.9564, 0, "5/6"], ["O", "6c", 0.1381, 0.5824, 0.3102], ["O", "6c", 0.1473, 0.3328, 0.0396]], "relaxed_in": "r²SCAN", "starting_structure": "a calculated one from the Materials Project"}, "ground_state": {"method": "r²SCAN", "program": "dft", "energy_above_hull_meV_per_atom": 0, "magnetic_order": "none"}, "notes_on_the_results": {"notes": ["No line or strength counts as a value, since the structure is unstable.", "The Born charges, as means over directions and each element's atoms, are 3.48 for Pb, 2.61 for B, 3.74 for P and −1.96 for O. A line's dipole needn't follow from the mean Born charges, since their principal values run from −2.91 to −0.98 for O.", "An imaginary frequency means that in r²SCAN the crystal would distort along that vibration. Moving the atoms along the vibration at 33i cm⁻¹ would lower the space group to P3_1."]}, "run_times": {"this_property": ["r²SCAN DFPT Γ-point phonons, permittivity and Born charges with their ground state (24 atoms, 48 k-points, further k-points of its own for the field's response): 48 s on 16 vCPUs (AMD EPYC)."]}}